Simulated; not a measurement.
{"property": "adsorption energy beyond DFT", "adsorbate": "pyridine", "adsorbate_name": "pyridine", "adsorbate_formula": "C5H5N", "surface": "a free monolayer of MoS₂", "series": ["Adsorption of aromatic rings on a free monolayer of MoS₂, changing the ring", "Adsorption of pyridine on layered materials, changing the material"], "definition": "The energy of the slab with one adsorbate, less those of the relaxed clean slab and the free adsorbate, so that a negative one means binding. It has no zero-point, thermal or spin–orbit term.", "slab": "The sheet has the bulk crystal's lattice, and one atom is held so that it can't drift. Its cell has 32 S and 16 Mo, and one adsorbate on one side, which is 0.72 per nm².", "structures": "A value beyond DFT is from single points on r²SCAN+rVV10's lattice and structures, and not at its own minimum. The structure with the adsorbate is the lowest found in which it stays whole, from poses that learned potentials proposed. No atom of it is within bonding distance of the surface, and it has no ordinary hydrogen bond.", "methods": {"RPA": "Exact exchange and the RPA's correlation on PBEsol's orbitals, with PAW, cutoffs of 570 eV for the orbitals and 200 eV for the response, and the DFT code's own corrections for that cutoff and for the mesh. It takes the whole slab, without spin, in a cell 18 Å high, with the k-point (0.5, 0.5), and the free adsorbate in a box. rSE adds renormalised single excitations.", "the functionals": "Plane-wave PAW DFT, with a dipole correction and Gaussian smearing of 0.01 eV, extrapolated to none. r²SCAN+rVV10 relaxed the slabs at a cutoff of 570 eV with a shifted 2×2 mesh. rev-vdW-DF2, RPBE-D3, HSE06-D3 and ωB97M-V are self-consistent single points on those structures, at 510 eV (570 for ωB97M-V). D3 is the dftd3 library's, with zero damping for RPBE and Becke–Johnson damping for HSE06. The free adsorbate is in a box, at Γ, relaxed from a conformer that the learned potential OrbMol chose. The DFT code's cutoffs are the middle of a smooth edge, and its single points have its search for lower electronic states. The slab's runs have no spin, and that with the adsorbate was tested for a magnetic state."}, "known_errors": {"beyond DFT": "This sort of face and adsorbate is unchecked against measurements. In 76 adsorptions on covalent faces, mostly weak ones (with a median of 0.4 eV), correcting a cluster to CCSD(T) moved RPA+rSE by 0.03 eV (6%) on average, and the RPA alone lay 0.09 eV (17%) from the result. In tests of convergence alone, a finer mesh or a higher response cutoff moved the RPA by 0.01 eV (1%) on average.", "the functionals": "Against 9 measured energies of hydrocarbons, N₂ and CO on graphite or graphene, r²SCAN+rVV10 passed our check. It missed them by 0.01 eV on average (3% of their mean), and changes between like cases by 0.02 eV (7%). The other methods' errors in the energies were 6% in rev-vdW-DF2 and 6% in RPBE-D3. No other layered crystal was checked, so this case counts as unchecked. In 76 adsorptions of molecules on silicon and, less often, its oxide and nitride, mostly weak ones, the mean differences from our values corrected to CCSD(T) were 8% (0.05 eV) for r²SCAN+rVV10, 10% for rev-vdW-DF2, 12% for ωB97M-V, 15% for RPBE-D3 and 17% for HSE06-D3. In 70 random cases, two searches that were at least as thorough as this one differed by over 0.05 eV in five (by up to 1.2 eV, or about 50%), and in a sixth only one of them found a minimum with the molecule whole. So a lower structure is missed in a few per cent or more. In 25 cases, 1.3 to 2 times the area moved the energy by 0.02 eV on average (1%), and 0.19 at most. In 27 cases on nine crystalline faces, a slab half as thick again moved it by 0.01 eV on average (1%) and 0.08 at most, but on rutile TiO₂(110) the thickness moved it by up to 0.3 eV (12%)."}, "adsorption_energy_eV": {"RPA+rSE": -0.45, "RPA": -0.41, "r²SCAN+rVV10": -0.47, "rev-vdW-DF2": -0.45, "RPBE-D3": -0.5, "HSE06-D3": -0.65, "ωB97M-V": -0.58}, "agreement": "All the methods agree on the sign.", "parts_of_RPA+rSE_eV": {"without_correlation": 0.41, "RPA_correlation": -0.82, "single_excitations": -0.04}, "structure": {"about": "In Å, from the slab's nearest atom, with z along the outward normal.", "cell_ang": [[12.693, 0.0, 0.0], [-6.346, 10.992, 0.0], [0.0, 0.0, 24.0]], "adsorbate": ["C -4.30 0.73 3.24", "C -4.32 -0.66 3.19", "C -3.10 -1.33 3.09", "N -1.92 -0.72 3.03", "C -1.92 0.61 3.08", "C -3.08 1.38 3.18", "H -5.22 1.29 3.31", "H -5.25 -1.21 3.23", "H -3.08 -2.42 3.04", "H -0.95 1.09 3.02", "H -3.01 2.46 3.21"], "nearest_atoms_of_the_slab": ["S 0.00 0.00 0.00", "S -3.17 0.00 -0.02", "S -1.59 -2.75 0.00", "S -4.76 -2.75 0.00", "S -1.58 2.74 0.00", "S -6.34 0.00 0.00", "S -4.76 2.74 0.00", "S 1.59 2.75 0.00", "S -3.17 -5.50 0.00", "S -3.17 5.49 0.00"]}, "run_times": ["the RPA on PBEsol's orbitals, in the DFT code, 2 runs (48 to 59 atoms): 45 to 47 s each on one H200.", "the RPA on PBEsol's orbitals, for the free adsorbate, in the DFT code (11 atoms): 29 s on one H200."]}